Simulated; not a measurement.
{"formula": "LuBr3", "space_group": "C2/m", "property": "band gap", "method": {"name": "HSE06, without phonons or spin–orbit coupling, but for the values that name the coupling", "program": "dft"}, "notes": ["The change that spin–orbit coupling makes to the gap is from HSE06 made self-consistent with it.", "Coordinates of k are in the reciprocal axes of the conventional cell."], "caution": "The crystal's structure or ground state is in some doubt; see the notes after the results.", "structure": {"cell": {"a": 6.902, "b": 11.933, "c": 6.749, "beta": 109.8}, "sites": [["Lu", "4g", 0, 0.1664, 0], ["Br", "4i", 0.2307, 0, 0.2501], ["Br", "8j", 0.2448, 0.174, 0.7548]], "relaxed_in": "r²SCAN+rVV10", "starting_structure": "a calculated one from the Alexandria database"}, "values": {"band_gap_eV": 5.05, "gap_type": "indirect", "valence_top_at": "Γ", "conduction_bottom_at": "zone-boundary point k = (0, 1, 0)", "least_direct_gap_eV": 5.08, "least_direct_gap_at": "zone-boundary point k = (0, 1, 0)", "band_gap_with_spin_orbit_eV": 4.89, "least_direct_gap_with_spin_orbit_eV": 5.03}, "ground_state": {"method": "r²SCAN+rVV10", "program": "dft", "energy_above_hull_meV_per_atom": 0, "band_gap_eV": 4.28, "magnetic_order": "none"}, "notes_on_the_results": {"notes": ["The remaining notes are on the crystal's structure and ground state.", "Learned potentials relaxed some other structures of this formula and put them higher, and DFT didn't calculate them, so one may still be lower."], "on_the_method": {"known_error": "In our tests on ten ionic halides to which it gave 4 to 6 eV, HSE06 was 1.1 to 2.6 eV narrower than the measured band gap."}}, "run_times": {"this_property": ["HSE06 single point with band energies (8 atoms, 3×3×3 k-mesh, bands at 5 k-points): 23 s on 16 vCPUs (Intel Xeon).", "r²SCAN+SOC single point with band energies (8 atoms, 3×3×3 k-mesh, with a search for the band edges over many further k-points): 11 s on 16 vCPUs (Intel Xeon).", "HSE06+SOC single point with band energies (8 atoms, 3×3×3 k-mesh, bands at 1 k-point): 69 s on 16 vCPUs (Intel Xeon).", "r²SCAN single point, 2 runs (8 atoms): 10 s (36 k-points) and 20 s (180 k-points) on 4 vCPUs (Intel Xeon).", "r²SCAN single point with band energies, 2 runs (8 atoms, 36 k-points): 11 s (bands at 10 k-points) and 22 s (bands at 68 k-points) on 4 vCPUs (Intel Xeon).", "Together these used 32 vCPU-minutes."]}}